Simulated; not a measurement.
{"formula": "Co3IrSe8", "space_group": "C2/m", "property": "relaxed structure and formation energy", "method": {"name": "r²SCAN+rVV10", "program": "dft", "known_error": "On layered crystals in our tests, it missed measured formation enthalpies by 0.08 eV per atom and volumes by 1.9% on average. Its competing phases and elements may have used any of our builds. Put on one zero, their energies agreed within 0.13 meV per atom in nine of ten, but about one magnetic run in fifty ended in another state."}, "notes": ["A learned potential took the relaxation's first steps, and DFT finished it. No distortion of lower symmetry was looked for, except any that an order of spins or orbitals brings, so the crystal may be unstable against one.", "The values with spin–orbit coupling rest on a further run, with no atom moved. All the others leave it out.", "The hull is built from a list of measured and predicted phases of these elements, in the same method. Most of those were relaxed by a learned potential and then loosely by DFT, which in a few left the potential's cell as it was.", "In our tests the cohesive energies of 22 transition metals missed by 0.4 eV per atom on average, and a compound carries its elements' errors in proportion.", "The states at the Fermi level are averaged over about 0.1 eV.", "A label such as Co1 counts that element's sites, in the structure's order.", "The formation energy is relative to ferromagnetic fcc Co (lower in r²SCAN+rVV10 than its usual form), fcc Ir and trigonal Se.", "Our list of phases has no other structure of this formula, so none was compared."], "values": {"formation_energy_eV_per_atom": -0.301, "energy_above_hull_meV_per_atom": 75, "cohesive_energy_eV_per_atom": 3.98, "band_gap_eV": 0.0, "states_at_fermi_level_per_eV_per_atom": 0.65, "unenhanced_sommerfeld_coefficient_mJ_per_K2_per_mol_of_atoms": 1.53, "density_g_per_cm3": 7.57, "volume_Å3_per_atom": 18.3, "magnetic_order": "none", "formation_energy_with_spin_orbit_eV_per_atom": -0.305, "band_gap_with_spin_orbit_eV": 0.0, "states_at_fermi_level_with_spin_orbit_per_eV_per_atom": 0.63, "dimensions_of_bonding": 2, "is_polar": false, "nearest_neighbours_Å": {"Co–Se": 2.36, "Ir–Se": 2.45}, "neighbours": {"Co1": "6 Se at 2.37 Å [CoSe₆ octahedron, angles 85 to 95°]", "Co2": "6 Se (2 at 2.36 and 4 at 2.37 Å) [CoSe₆ octahedron, angles 84 to 96°]", "Ir": "6 Se (2 at 2.45 and 4 at 2.46 Å) [IrSe₆ octahedron, angles 85 to 95°]", "Se1": "3 Co at 2.37 Å", "Se2": "2 Co at 2.36 Å and 1 Ir at 2.45 Å", "Se3": "2 Co at 2.37 Å and 1 Ir at 2.46 Å"}, "shortest_distances_of_other_pairs_Å": {"Co–Co": 3.51, "Co–Ir": 3.51}, "lowest_mixture_of_other_formulas": [{"formula": "CoSe2", "space_group": "Pnnm", "share_of_atoms": 0.75, "formation_energy_eV_per_atom": -0.363, "structure_is_from": "the Materials Project"}, {"formula": "IrSe2", "space_group": "Pnma", "share_of_atoms": 0.25, "formation_energy_eV_per_atom": -0.414, "structure_is_from": "the Materials Project"}], "energy_above_that_mixture_meV_per_atom": 75}, "structure": {"cell": {"a": 10.288, "b": 7.029, "c": 7.972, "beta": 130.39}, "sites": [["Co", "2a", 0, 0, 0], ["Co", "4f", 0.25, 0.25, 0.5], ["Ir", "2b", 0, 0.5, 0], ["Se", "4i", 0.0471, 0, 0.3329], ["Se", "4i", 0.4511, 0, 0.6553], ["Se", "8j", 0.2116, 0.2414, 0.1727]], "relaxed_in": "r²SCAN+rVV10", "before_relaxation": {"source": "a calculated one from the Alexandria database", "space_group": "C2/m", "cell": {"a": 10.422, "b": 7.112, "c": 8.048, "beta": 130.21}, "sites": [["Co", "2a", 0, 0, 0], ["Co", "4f", 0.25, 0.25, 0.5], ["Ir", "2b", 0, 0.5, 0], ["Se", "4i", 0.0496, 0, 0.3346], ["Se", "4i", 0.4486, 0, 0.6531], ["Se", "8j", 0.2094, 0.2407, 0.1716]]}}, "notes_on_the_results": {"notes": ["Through its 6 Se, each Co shares edges with 4 Co and 2 Ir. Through its 6 Se, Ir shares edges with 6 Co.", "The strongest bonds, judged by their lengths, form layers, and the shortest contact between those is Se–Se at 3.22 Å.", "No lower state came from starting with parallel or opposed spins."]}, "run_times": {"relaxation_and_ground_state": ["The learned potential PET-OMat, first guess at the structure, which DFT may not use (12 atoms): 12 s on 4 vCPUs (Intel Xeon).", "r²SCAN+rVV10 single point (12 atoms, 45 k-points, spin-polarised): 33 s on 4 vCPUs (AMD EPYC).", "r²SCAN+rVV10 single point, 15 runs (light settings): from 8 s (12 atoms, 192 k-points) to 47 s (24 atoms, 96 k-points, spin-polarised) on 16 vCPUs (AMD EPYC), summing to 5.6 min.", "r²SCAN+rVV10 relaxation, 2 runs (12 atoms): 18 s (392 k-points, 4 steps) and 22 s (180 k-points, 6 steps) on 16 vCPUs (AMD EPYC).", "r²SCAN+rVV10 single point with band energies (12 atoms, 192 k-points, bands at 334 k-points): 23 s on 16 vCPUs (AMD EPYC).", "r²SCAN+rVV10 single point with density of states (12 atoms, 80 k-points, 640-point k-mesh for the density of states): 18 s on 16 vCPUs (AMD EPYC).", "r²SCAN+rVV10+SOC single point with density of states (12 atoms, 80 k-points, 640-point k-mesh for the density of states): 57 s on 16 vCPUs (AMD EPYC).", "Together these used 2.2 vCPU-hours."]}}